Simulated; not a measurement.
{"formula": "(O2)Mn2F9", "space_group": "C2/c", "property": "band gap and magnetic moments under pressure", "method": {"name": "r²SCAN+U+rVV10 (U = 1.7 eV on Mn), from cells of slightly less and more volume with the shape and atoms relaxed, at 0 K", "program": "dft", "known_error": "In our tests of r²SCAN on nine mostly stiff crystals without moments, the gap's dE/d ln V was on average 1.0 eV from the measured one and its dE/dP 7 meV per GPa, though a soft crystal's error per GPa can be many times that, and those tests say nothing of a magnet's slopes."}, "notes": ["Its molecules, chains or layers are only weakly bound to one another, so the modulus, and any slope per GPa, is rough.", "The remaining notes are on the crystal's structure and ground state.", "In our tests on five chlorides and bromides, the gap in r²SCAN with a U was up to 1.5 eV too narrow. We have tested no fluoride, whose gap may be several eV too narrow.", "r²SCAN+U+rVV10 can choose the wrong magnetic order, or give one to a crystal that really has none."], "values": {"gap_slope_with_pressure_meV_per_GPa": 57.3, "gap_slope_with_log_volume_eV": -1.74, "least_direct_gap_slope_with_log_volume_eV": -1.74, "log_moment_slope_with_log_volume": 0.06, "hydrostatic_bulk_modulus_GPa": 30.4}, "structure": {"cell": {"a": 17.18, "b": 8.198, "c": 9.107, "beta": 101.59}, "sites": [["Mn", "8f", 0.0739, 0.244, 0.0549], ["Mn", "8f", 0.1261, 0.3668, 0.4361], ["O", "8f", 0.1899, 0.0526, 0.7168], ["O", "8f", 0.1946, 0.1248, 0.8244], ["F", "8f", 0.0382, 0.246, 0.4785], ["F", "8f", 0.0647, 0.4419, 0.9476], ["F", "8f", 0.0707, 0.1411, 0.8857], ["F", "8f", 0.072, 0.0613, 0.1547], ["F", "8f", 0.0738, 0.3668, 0.2296], ["F", "8f", 0.1643, 0.3766, 0.6269], ["F", "8f", 0.1731, 0.1846, 0.4134], ["F", "8f", 0.1773, 0.2508, 0.0914], ["F", "8f", 0.2023, 0.4875, 0.3938]], "relaxed_in": "r²SCAN+U+rVV10 (U = 1.7 eV on Mn)", "starting_structure": "a calculated one from the Materials Project"}, "ground_state": {"method": "r²SCAN+U+rVV10", "program": "dft", "energy_above_hull_meV_per_atom": 0, "band_gap_eV": 1.1, "magnetic_order": "antiferromagnetic"}, "notes_on_the_results": {"notes": ["With 2% less and more volume (steps of 0.02 in ln V), and the shape and atoms relaxed, in the same magnetic order, the pressure changes by +0.66 and −0.55 GPa, which is a bulk modulus of 30.4 GPa. Each 1% of volume changes a by 0.23%, b by 0.45% and c by 0.25%, and the angles too.", "The r²SCAN+U+rVV10 gap changes by +33 meV when squeezed and by −36 meV when stretched, so dE/d ln V is −1.74 eV and dE/dP is 57.3 meV per GPa.", "The gap stays direct, so the least direct gap has nearly the same slope.", "The integral of the spin density's size, which is 0.58 μB per atom, changes by −0.12% when squeezed and by +0.11% when stretched, so d ln m/d ln V is 0.06."]}, "run_times": {"this_property": ["r²SCAN+U+rVV10 relaxation in a fixed cell, 9 runs (104 atoms, 36 k-points, spin-polarised): from 3.0 min (4 steps) to 5.5 min (6 steps) on 16 vCPUs (AMD EPYC), summing to 35 min.", "r²SCAN+U+rVV10 single point with band energies, 3 runs (104 atoms, 36 k-points, bands at 32 k-points, spin-polarised): 2.7 to 3.1 min each on 16 vCPUs (AMD EPYC), summing to 8.5 min.", "Together these used 12 vCPU-hours."]}}